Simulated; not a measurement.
{"formula": "CaIrSb", "space_group": "Pnma", "property": "Mössbauer parameters", "of": {"nucleus": "193Ir"}, "method": {"name": "r²SCAN", "program": "dft", "known_error": "These runs use's own PAW data, which differ from the ground state's."}, "notes": ["Spin–orbit coupling is left out, which can move the gradients at and beside Ir and Sb. In our tests it moved some heavy elements' by next to nothing, and Bi's in Bi₂Se₃ by over half."], "structure": {"cell": {"a": 7.347, "b": 4.56, "c": 7.738}, "sites": [["Ca", "4c", 0.0137, 0.25, 0.1922], ["Ir", "4c", 0.304, 0.25, 0.9064], ["Sb", "4c", 0.1786, 0.25, 0.5848]], "relaxed_in": "r²SCAN", "starting_structure": "a calculated one, made by putting other elements into a structure from the Materials Project or the Crystallography Open Database and relaxing it with the learned potential PET-OMat"}, "values": {"sites": {"Ir": {"isomer_shift_mm_per_s": -0.05, "quadrupole_splitting_mm_per_s": 2.89, "Vzz_1e21_V_per_m2": 18.7, "asymmetry": 0.18, "Vzz_axis": "towards a neighbouring Sb"}}}, "ground_state": {"method": "r²SCAN", "program": "dft", "energy_above_hull_meV_per_atom": 20, "magnetic_order": "none"}, "notes_on_the_results": {"notes": ["The parameters are for atoms at rest. Velocities are for the γ ray of 73 keV. The splitting has the sign of eQVzz, for the ground level's tabulated quadrupole moment Q of +751 mb (Stone, IAEA, INDC(NDS)-0833, 2021).", "By Löwdin's projections in the DFT code, Ir's d orbitals hold 8.31 electrons, and dxy + dx²−y² − (dxz + dyz)/2 − dz² is +0.01, with z along the axis of Vzz. These counts move charge from anions to cations, so they compare only between sites with like neighbours, and to about 0.03 electron. A positive imbalance makes Vzz more positive, but uneven p orbitals, which aren't counted, often outweigh it.", "The isomer shift is against Ir metal, from the density at the nucleus by a straight line that is fitted to the measured shifts of 7 sites. So few sites make the known error itself unsure, and five of them are complex ions, which we calculated in salts of our own choice."]}, "run_times": {"this_property": ["r²SCAN single point with electric field gradients (12 atoms, 720 k-points): 2.3 min on 4 vCPUs (Intel Xeon).", "r²SCAN single point with electric field gradients on a coarser k-mesh as a check (12 atoms, 350 k-points): 45 s on 4 vCPUs (Intel Xeon).", "r²SCAN single point (12 atoms, 350 k-points): 17 s on 16 vCPUs (AMD EPYC).", "Together these used 17 vCPU-minutes."]}}